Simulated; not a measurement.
{"formula": "MgTeO4", "space_group": "P2_1/c", "property": "relaxed structure and formation energy", "method": {"name": "r²SCAN", "program": "our DFT code", "known_error": "On oxides and halides in our tests, it missed measured formation enthalpies by 0.07 eV per atom and volumes by 1% on average. Its competing phases and elements may have used any of our builds. Put on one zero, their energies agreed within 0.13 meV per atom in nine of ten, but about one magnetic run in fifty ended in another state."}, "notes": ["A learned potential took the relaxation's first steps, and DFT finished it. No distortion of lower symmetry was looked for, except any that an order of spins or orbitals brings, so the crystal may be unstable against one.", "The values with spin–orbit coupling rest on a further run, with no atom moved. All the others leave it out. In our tests on six compounds, our DFT code and VASP differed by 0.01 eV per atom on average in the coupling's effect on the formation energy.", "The hull is built from a list of measured and predicted phases of these elements, in the same method. Most of those were relaxed by a learned potential and then loosely by DFT, which in a few left the potential's cell as it was.", "A label such as O1 counts that element's sites, in the structure's order.", "The formation energy is relative to hcp Mg, trigonal Te and O₂ molecules.", "The gap in r²SCAN is typically 20 to 30% too narrow, by our tests."], "values": {"formation_energy_eV_per_atom": -1.774, "energy_above_hull_meV_per_atom": 0, "cohesive_energy_eV_per_atom": 4.33, "band_gap_eV": 2.18, "gap_is_direct": true, "least_direct_gap_eV": 2.18, "density_g_per_cm3": 5.36, "volume_Å3_per_atom": 11.15, "magnetic_order": "none", "formation_energy_with_spin_orbit_eV_per_atom": -1.763, "band_gap_with_spin_orbit_eV": 2.19, "least_direct_gap_with_spin_orbit_eV": 2.19, "dimensions_of_bonding": 3, "is_polar": false, "nearest_neighbours_Å": {"Te–O": 1.85, "Mg–O": 2.07}, "neighbours": {"Mg": "6 O (2 at 2.07, 2 at 2.09 and 2 at 2.10 Å) [MgO₆ octahedron, angles 75 to 105°]", "Te": "6 O (2 at 1.85 and 4 at 1.97 Å) [TeO₆ octahedron, angles 83 to 97°]", "O1": "1 Te at 1.85 Å and 2 Mg at 2.07 and 2.09 Å", "O2": "2 Te at 1.97 Å and 1 Mg at 2.10 Å"}, "shortest_distances_of_other_pairs_Å": {"Mg–Mg": 3.63}, "lowest_mixture_of_other_formulas": [{"formula": "Mg2TeO5", "space_group": "C2/c", "share_of_atoms": 0.667, "formation_energy_eV_per_atom": -2.116, "structure_is_from": "Alexandria"}, {"formula": "TeO3", "space_group": "R-3c", "share_of_atoms": 0.333, "formation_energy_eV_per_atom": -0.932, "structure_is_from": "the Materials Project"}], "energy_above_that_mixture_meV_per_atom": -53}, "structure": {"cell": {"a": 5.581, "b": 4.675, "c": 5.561, "beta": 112.76}, "sites": [["Mg", "2a", 0, 0, 0], ["Te", "2d", 0.5, 0, 0.5], ["O", "4e", 0.1787, 0.1785, 0.3665], ["O", "4e", 0.3539, 0.7196, 0.6717]], "relaxed_in": "r²SCAN", "before_relaxation": {"source": "a calculated one from the Alexandria database", "space_group": "P2_1/c", "cell": {"a": 5.662, "b": 4.738, "c": 5.641, "beta": 112.87}, "sites": [["Mg", "2a", 0, 0, 0], ["Te", "2d", 0.5, 0, 0.5], ["O", "4e", 0.1777, 0.1771, 0.3647], ["O", "4e", 0.3521, 0.7195, 0.6711]]}}, "notes_on_the_results": {"notes": ["Through its 6 O, Mg shares edges with 2 Te, and corners with 4 Mg (Mg–O–Mg 122°) and 4 Te. Through its 6 O, Te shares edges with 2 Mg, and corners with 4 Mg and 4 Te (Te–O–Te 134°).", "Another structure of this formula, one from the Materials Project in space group P2/c, is level with the crystal, and has nearly the same volume.", "No moments survive from a start with parallel spins.", "The band gap is direct, at Γ."]}, "run_times": {"relaxation_and_ground_state": ["The learned potential PET-MAD, first guess at the structure, which DFT may not use (12 atoms): 14 s on 4 vCPUs (Intel Xeon).", "Our DFT code, r²SCAN single point, 3 runs (12 atoms): from 7 s (60 k-points) to 14 s (256 k-points) on 4 vCPUs (AMD EPYC), summing to 32 s.", "Our DFT code, r²SCAN relaxation (12 atoms, 64 k-points, 6 steps): 10 s on 4 vCPUs (AMD EPYC).", "Our DFT code, r²SCAN single point with band energies (12 atoms, 64 k-points, bands at 165 k-points): 11 s on 16 vCPUs (AMD EPYC).", "Our DFT code, r²SCAN single point with band energies (12 atoms, 64 k-points, bands at 5 k-points): 8 s on 4 vCPUs (AMD EPYC).", "Our DFT code, r²SCAN+SOC single point with band energies (12 atoms, 60 k-points, bands at 12 k-points): 7 s on 16 vCPUs (AMD EPYC).", "Together these used 9.1 vCPU-minutes."]}}